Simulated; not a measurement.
{"formula": "CuInSe2", "space_group": "I-42d", "property": "the elastic constants, and the bulk, shear and Young's moduli", "method": {"name": "small strains, starting from the crystal as relaxed in PBE", "program": "our DFT code", "run_in": "PBE", "as_run": ["Our DFT code strained the relaxed crystal, in PBE."], "in_general": "The cell is strained slightly along each independent direction, its atoms are relaxed, and the elastic constants are read from the stresses, in the ground state's own method and magnetic order. The moduli are Hill's means for a dense polycrystal at 0 K. They say how a perfect crystal gives at first, and nothing of when it yields or breaks. Our DFT code, VASP or ABINIT gives the forces and stresses, and our own scripts fit the constants to them. Outside our DFT code they also relax the atoms, and they correct VASP's stress for its cutoff."}, "notes": ["Our DFT code strained the relaxed crystal, in PBE."], "caution": "Some of these results are doubtful; see the notes after them.", "structure": {"cell": {"a": 5.867, "c": 11.812}, "sites": [["Cu", "4a", 0, 0, 0], ["In", "4b", 0, 0, 0.5], ["Se", "8d", 0.2184, 0.25, 0.125]], "relaxed_in": "PBE", "starting_structure": "a measured one from the Crystallography Open Database"}, "values": {"bulk_modulus_in_GPa": 53, "shear_modulus_in_GPa": 22, "Young's_modulus_in_GPa": 57}, "notes_on_the_results": {"notes": ["Elastic constants in GPa (atoms relaxed under strains of about 2%, x along a and y in the plane of a and b): C₁₁ = 70.4, C₁₂ = 44.7, C₁₃ = 44.8, C₃₃ = 71.2, C₄₄ = 30.5, C₆₆ = 30.4.", "A polycrystal, by Hill's mean: bulk modulus 53.4 GPa, shear modulus 21.6 GPa, Young's modulus 57.2 GPa, Poisson's ratio 0.32.", "The constants are rough, as a strained cell's electrons converged only loosely."], "on_the_method": {"caveats": ["The constants are rough, as a strained cell's electrons converged only loosely."]}}, "run_times": {"this_calculation": ["Our DFT code, PBE relaxation in a fixed cell for the elastic constants, 4 runs (8 atoms, 12×12×12 k-mesh): from 4.7 min (6 steps) to 11 min (7 steps) on 16 vCPUs (Intel Xeon), summing to 26 min.", "Our DFT code, PBE relaxation in a fixed cell for the elastic constants, with its SCF unconverged, 2 runs (8 atoms, 12×12×12 k-mesh, 2 steps): 7.5 to 13 min each on 16 vCPUs (Intel Xeon).", "Together these used 13 vCPU-hours."]}}